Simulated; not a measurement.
{"formula": "La2CuInSe4", "space_group": "Cmcm", "property": "refractive index and optical absorption", "method": {"name": "r²SCAN+rVV10 by independent particles, moved to HSE06's gap, without excitons, local fields, phonons or spin–orbit coupling", "program": "dft", "known_error": "In our tests on 54 crystals with direct gaps over 1.2 eV, it missed the refractive index measured below the gap by 3% on average, while Abbe numbers were about a quarter too high, and absorption near the edge was often only half the measured."}, "notes": ["r²SCAN+rVV10 misplaces the f levels of La, so the transitions from or to them are unreliable.", "The onsets share the error of HSE06's gap. In our tests on 80 compounds of Cu or Ag, HSE06 missed the measured gap by 0.35 eV on average, and was usually too narrow.", "Coordinates of k are in the reciprocal axes of the conventional cell.", "The remaining notes are on the crystal's structure and ground state.", "r²SCAN+rVV10 puts Cu's and Ag's filled d levels too high, so such a compound's gap is typically 0.6 to 1.1 eV too narrow, and can close."], "caution": "Some of these results are doubtful; see the notes after them.", "structure": {"cell": {"a": 4.247, "b": 14.494, "c": 14.606}, "sites": [["La", "8f", 0, 0.3649, 0.0628], ["Cu", "4c", 0, 0.8403, 0.25], ["In", "4c", 0, 0.107, 0.25], ["Se", "4a", 0, 0, 0], ["Se", "4c", 0, 0.4354, 0.25], ["Se", "8f", 0, 0.2668, 0.6197]], "relaxed_in": "r²SCAN+rVV10", "starting_structure": "a calculated one from the Open Quantum Materials Database"}, "values": {"refractive_index_at_long_wavelengths": 2.79, "electronic_permittivity": 7.79, "refractive_index_at_589_nm": 3.1, "refractive_index_at_589_nm_by_polarisation": {"along a": 3.17, "along b": 3.03, "along c": 3.12}, "birefringence_at_long_wavelengths": 0.024, "birefringence_at_589_nm": 0.139, "abbe_number": null, "onset_of_direct_absorption_at_1_per_μm_eV": 1.65, "onset_above_band_gap_eV": 0.29, "onset_of_direct_absorption_at_10_per_μm_eV": 2.9, "direct_absorption_at_589_nm_per_μm": 1.3, "efficiency_of_an_ideal_solar_cell_0.5_μm_thick_by_direct_absorption_percent": 20.0}, "ground_state": {"method": "r²SCAN+rVV10", "program": "dft", "energy_above_hull_meV_per_atom": 115, "magnetic_order": "none"}, "notes_on_the_results": {"notes": ["Every transition is moved up by 0.42 eV, which makes the least direct gap 1.55 eV, as in HSE06. The band gap in HSE06 is 1.36 eV, and without phonons nothing is absorbed between the two.", "The transition across r²SCAN+rVV10's least direct gap, at a point near k = (0, 0.78, 0), is weak: its Kane energy 2|p|²/m is 0.13 eV, as a mean over polarisations (0.00 along a, 0.33 along b and 0.06 along c). That is summed over the 2 transitions within about 0.03 eV of the lowest. The first transition at that point whose mean Kane energy is 1 eV or more lies 1.50 eV higher.", "Some polarisation reaches 1 per μm at 1.56 eV, and at 2.62 eV all of them do, a spread of 1.06 eV. By axis, it is first reached at 2.62 eV along a, 1.56 eV along b and 1.78 eV along c. In between, the strongest absorption falls back to 1.5 per μm, at 2.37 eV.", "Up to 9 eV, the mean ε₂, smoothed by 0.1 eV, has peaks of 0.47 at 1.8 eV, 10 at 3.4 eV and 11 at 4.8 eV.", "Light of 589 nm lies above the direct gap, so the index there is the real part of a complex one, which we haven't tested and which can change fast with the wavelength. The mean index rises by 0.4070 from 656 to 486 nm, for an Abbe number of 5.2, which doesn't count, since the crystal absorbs at or near those wavelengths.", "Sunlight (AM1.5G) offers 34.3 mA/cm² above the band gap of 1.36 eV, of which a film 500 nm thick on a mirror, with no reflection at its front, absorbs 20.7 by direct transitions. With only the radiative loss of a perfect absorber with that gap, a film's efficiency would be 20.0%."]}, "run_times": {"this_property": ["HSE06 single point with band energies (16 atoms, 40 k-points, bands at 3 k-points): 33 s on 32 vCPUs (Intel Xeon).", "HSE06 single point (16 atoms, 40 k-points): 35 s on 32 vCPUs (Intel Xeon).", "r²SCAN+rVV10 single point with independent-particle optics (16 atoms, 80 k-points, 40-point k-mesh for the optics, 246 bands, k·p interpolation between the k-points): 2.6 min on 4 vCPUs (Intel Xeon).", "r²SCAN+rVV10 single point with independent-particle optics (16 atoms, 80 k-points, 1 k-point for the optics, 73 empty bands): 38 s on 16 vCPUs (AMD EPYC).", "Together these used 57 vCPU-minutes."]}}